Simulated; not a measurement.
{"pair": "Pd–Ta", "atomic_numbers": [46, 73], "series": ["Short-range repulsion between Pd and another atom", "Short-range repulsion between Ta and another atom"], "about": "The energy of two neutral atoms as they're pushed together, over that of the separate atoms in the same method. It sets how an ion scatters and slows in plasma etching, sputtering and implantation. Each value is that of the lowest electronic state found with the nuclei at rest. A real collision can be too fast to stay in that state, and can eject electrons, and in a solid the neighbours change the last few eV.", "method": "All-electron calculations in PySCF, spin-unrestricted, with scalar relativity (spin-free X2C), Gaussian nuclei, density fitting and no spin–orbit coupling. The basis is Dyall's uncontracted all-electron triple-zeta one, to which we added even-tempered diffuse functions, and d and f functions in its gaps. It has no counterpoise correction. Of the functionals, r²SCAN is the main one, and only ωB97M-V has a term for dispersion.", "search": "At each distance r²SCAN searched the spins and the numbers of filled σ, π, δ and φ orbitals, in the like double-zeta basis, with real orbitals and the symmetry C2v. It moved one electron at a time, tried the neighbouring distances' configurations and orbitals, and tried opposite spins on the two atoms. The other methods ranked up to twelve of its configurations within 2 eV of its lowest, in that basis. Its own lowest few and each of theirs were then run in the triple-zeta basis, where each method gives its lowest. They all start from r²SCAN's orbitals, so they can miss a state that it puts higher or lacks, as where Hartree–Fock would part the two spins further, or slide into another of the same symmetry. No solution's stability was tested, so one may be a saddle point, and too high. For each free atom, up to eight within 2 eV were run in every method. A d-block atom was also run from every high-spin filling of its s and d orbitals, and of their hybrids. Under about 100 eV, Hartree–Fock then made a like search of its own for the pair, and gives the lower of its two results. MP2 and CCSD(T) weren't run on that search's states.", "correlated_methods": "CCSD(T) is unrestricted MP2 in the triple-zeta basis, plus the difference between CCSD(T) and MP2 in the double-zeta one, without its highest empty orbitals. For the pair it's the lowest over the configurations that are lowest in r²SCAN, ωB97M-V or MP2. A run with an amplitude over 0.6 has broken down, and isn't counted, for the pair or for an atom. CCSD(T) also needs the same Hartree–Fock determinant in both bases. So under 100 eV it isn't given where a jump in the difference between their MP2 correlation energies suggests otherwise, as at about 0.2% of points. MP2 and CCSD(T) correlate the outer 45 of the 119 electrons, and are given only at distances where a gap still lies between those and the rest. In MP2 tests of four heavy pairs that freeze shallow shells, that raised the repulsion by up to 4% at 20 to 110 eV, and by up to 16% at a few eV.", "formulas": "ZBL, Kr–C and Molière aren't calculations of this pair. They're the general screened Coulomb formulas that simulators of sputtering and implantation use, with the last two on Firsov's screening length, as in SDTrimSP's manual (Mutzke et al., report IPP 2019-02).", "numerical_checks": "A sample of 89 pairs was searched again, about twice as widely. Atoms with open d shells are the hardest to search, and there is one such atom in 39 of those pairs, and two in 14. Of the sample's 1845 distances, the second search was over 0.05 eV lower at 5 (at worst by 0.08 eV, for Mg–La at 2.2 Å, or 4% of its energy of 2.11 eV), and the first at 4 (at worst by 0.12 eV, for Br–Zr at 2 Å, or 7.1% of its energy of -1.67 eV). At 24 test geometries of 12 pairs, a much finer grid, exact integrals on the same density, and dropping fewer nearly dependent functions each moved r²SCAN's repulsion by at most 0.004 eV, and at most 0.7%.", "lab_check": "This sort of pair hasn't been checked against measurements, which we have only for pairs of noble gases. Pairs of noble gases missed our check against 26 curves of 14 pairs, which were fitted to the scattering of fast beams between 1954 and 1974, and mostly come from one review (Leonas, Sov. Phys. Usp. 15, 266 (1973)). At the middles of those curves, from 0.4 to 78 eV, r²SCAN's closest approach is off by a mean 5.4% (the mark was 5%, the signed mean is +3.7% and the worst 13%), CCSD(T)'s by 5.4% and the ZBL formula's by 9.7%. In its changes between pairs, of a mean 0.61 Å, r²SCAN is off by 21% (the mark was a third), with the right sign in 219 of the 222 over 0.1 Å.", "doubts": ["All the methods lack spin–orbit coupling, which is strong in Ta. In rough tests of six pairs with W, Pt, Pb or Bi (smeared r²SCAN without spin, in the double-zeta basis), it raised the repulsion by 8 to 48% at 2 to 5 eV, and moved it by up to 5% near 35 eV, and by at most 0.6% over 200 eV. So the last few eV are probably too low, and the free atom's spin needn't be the real one's.", "Some of these results are doubtful; see the notes after them."], "free_atoms_in_r²SCAN": {"Pd": {"spin": 0, "highest_filled_level_eV": -4.03, "spin_in_other_methods": {"Hartree–Fock": 2}}, "Ta": {"spin": 3, "highest_filled_level_eV": -4.72}}, "energies_eV": [{"distance_Å": 0.4, "r²SCAN": 7572.6, "LDA": 7553.8, "PBE0": 7568.0, "ωB97M-V": 7573.3, "Hartree–Fock": 7577.5, "MP2": 7574.9, "CCSD(T)": 7576.1, "ZBL": 8310.3, "Kr–C": 7338.7, "Molière": 8830.9}, {"distance_Å": 0.45, "r²SCAN": 5244.0, "LDA": 5229.6, "PBE0": 5240.5, "ωB97M-V": 5244.7, "Hartree–Fock": 5245.5, "MP2": 5242.5, "CCSD(T)": 5243.8, "ZBL": 5865.0, "Kr–C": 5119.7, "Molière": 6403.6}, {"distance_Å": 0.5, "r²SCAN": 3689.4, "LDA": 3678.1, "PBE0": 3687.1, "ωB97M-V": 3690.6, "Hartree–Fock": 3690.2, "MP2": 3685.4, "CCSD(T)": 3687.4, "ZBL": 4234.3, "Kr–C": 3652.5, "Molière": 4714.2}, {"distance_Å": 0.6, "r²SCAN": 1971.9, "LDA": 1964.0, "PBE0": 1971.1, "ωB97M-V": 1973.9, "Hartree–Fock": 1973.4, "MP2": 1967.9, "CCSD(T)": 1970.3, "ZBL": 2326.4, "Kr–C": 1960.1, "Molière": 2638.6}, {"distance_Å": 0.7, "r²SCAN": 1122.0, "LDA": 1116.2, "PBE0": 1121.8, "ωB97M-V": 1124.2, "Hartree–Fock": 1124.7, "MP2": 1118.4, "CCSD(T)": 1121.1, "ZBL": 1347.5, "Kr–C": 1109.2, "Molière": 1522.2}, {"distance_Å": 0.8, "r²SCAN": 651.1, "LDA": 646.5, "PBE0": 651.2, "ωB97M-V": 653.2, "Hartree–Fock": 654.5, "MP2": 647.8, "CCSD(T)": 650.4, "ZBL": 811.9, "Kr–C": 651.9, "Molière": 896.9}, {"distance_Å": 0.9, "r²SCAN": 383.0, "LDA": 379.6, "PBE0": 383.4, "ωB97M-V": 385.1, "Hartree–Fock": 386.5, "MP2": 380.3, "CCSD(T)": 382.7, "ZBL": 504.9, "Kr–C": 393.7, "Molière": 537.0}, {"distance_Å": 1.0, "r²SCAN": 229.5, "LDA": 227.0, "PBE0": 230.1, "ωB97M-V": 231.5, "Hartree–Fock": 232.8, "MP2": 227.5, "CCSD(T)": 229.6, "ZBL": 322.4, "Kr–C": 242.6, "Molière": 325.6}, {"distance_Å": 1.1, "r²SCAN": 139.6, "LDA": 137.5, "PBE0": 140.3, "ωB97M-V": 141.5, "Hartree–Fock": 142.7, "MP2": 138.1, "CCSD(T)": 139.9, "ZBL": 210.7, "Kr–C": 151.7, "Molière": 199.4}, {"distance_Å": 1.2, "r²SCAN": 85.29, "LDA": 83.15, "PBE0": 85.86, "ωB97M-V": 87.02, "Hartree–Fock": 88.63, "MP2": 83.67, "CCSD(T)": 85.7, "ZBL": 140.6, "Kr–C": 95.92, "Molière": 123.1}, {"distance_Å": 1.3, "r²SCAN": 51.36, "LDA": 49.33, "PBE0": 51.92, "ωB97M-V": 53.05, "Hartree–Fock": 55.05, "MP2": 50.09, "CCSD(T)": 51.9, "ZBL": 95.63, "Kr–C": 61.2, "Molière": 76.55}, {"distance_Å": 1.4, "r²SCAN": 30.16, "LDA": 28.24, "PBE0": 30.74, "ωB97M-V": 31.81, "Hartree–Fock": 34.02, "MP2": 28.99, "CCSD(T)": 30.75, "ZBL": 66.17, "Kr–C": 39.33, "Molière": 47.88}, {"distance_Å": 1.5, "r²SCAN": 16.91, "LDA": 15.12, "PBE0": 17.54, "ωB97M-V": 18.56, "Hartree–Fock": 20.9, "MP2": 15.85, "CCSD(T)": 17.39, "ZBL": 46.5, "Kr–C": 25.42, "Molière": 30.1}, {"distance_Å": 1.6, "r²SCAN": 8.67, "LDA": 7.008, "PBE0": 9.345, "ωB97M-V": 10.33, "Hartree–Fock": 12.73, "MP2": 7.754, "CCSD(T)": 9.176, "ZBL": 33.14, "Kr–C": 16.51, "Molière": 19.01}, {"distance_Å": 1.8, "r²SCAN": 0.493, "LDA": -0.956, "PBE0": 1.222, "ωB97M-V": 2.169, "Hartree–Fock": 4.568, "MP2": -0.135, "CCSD(T)": 0.996, "ZBL": 17.45, "Kr–C": 7.052, "Molière": 7.667}, {"distance_Å": 2.0, "r²SCAN": -2.415, "LDA": -3.668, "PBE0": -1.67, "ωB97M-V": -0.752, "Hartree–Fock": 1.55, "MP2": -2.547, "CCSD(T)": -1.926, "ZBL": 9.546, "Kr–C": 3.051, "Molière": 3.131}, {"distance_Å": 2.2, "r²SCAN": -3.22, "LDA": -4.274, "PBE0": -2.508, "ωB97M-V": -1.688, "Hartree–Fock": 0.094, "MP2": -2.717, "CCSD(T)": -2.647, "ZBL": 5.377, "Kr–C": 1.333, "Molière": 1.292}], "closest_approach": {"about": "The turning point of a head-on collision with that energy in the centre-of-mass frame, by interpolating each method's energies.", "values": [{"energy_eV": 1, "distance_Å": {"r²SCAN": 1.779, "LDA": 1.727, "PBE0": 1.81, "ωB97M-V": 1.857, "Hartree–Fock": 2.048, "MP2": 1.751, "CCSD(T)": 1.8, "ZBL": 2.827, "Kr–C": 2.27, "Molière": 2.258}, "formulas'_errors_in_%_of_r²SCAN's_distance": {"ZBL": 58.9, "Kr–C": 27.6, "Molière": 27.0}, "of_the_methods_but_Hartree–Fock": {"spread_in_%_of_r²SCAN's_distance": 7.3, "against_ZBL": "all stop the atoms closer together"}}, {"energy_eV": 3, "distance_Å": {"r²SCAN": 1.714, "LDA": 1.676, "PBE0": 1.735, "ωB97M-V": 1.767, "Hartree–Fock": 1.888, "MP2": 1.692, "CCSD(T)": 1.728, "ZBL": 2.411, "Kr–C": 2.004, "Molière": 2.01}, "formulas'_errors_in_%_of_r²SCAN's_distance": {"ZBL": 40.7, "Kr–C": 16.9, "Molière": 17.2}, "of_the_methods_but_Hartree–Fock": {"spread_in_%_of_r²SCAN's_distance": 5.3, "against_ZBL": "all stop the atoms closer together"}}, {"energy_eV": 10, "distance_Å": {"r²SCAN": 1.58, "LDA": 1.557, "PBE0": 1.59, "ωB97M-V": 1.605, "Hartree–Fock": 1.648, "MP2": 1.567, "CCSD(T)": 1.587, "ZBL": 1.984, "Kr–C": 1.717, "Molière": 1.741}, "formulas'_errors_in_%_of_r²SCAN's_distance": {"ZBL": 25.6, "Kr–C": 8.7, "Molière": 10.2}, "of_the_methods_but_Hartree–Fock": {"spread_in_%_of_r²SCAN's_distance": 3.1, "against_ZBL": "all stop the atoms closer together"}}, {"energy_eV": 30, "distance_Å": {"r²SCAN": 1.401, "LDA": 1.39, "PBE0": 1.405, "ωB97M-V": 1.411, "Hartree–Fock": 1.426, "MP2": 1.394, "CCSD(T)": 1.405, "ZBL": 1.63, "Kr–C": 1.462, "Molière": 1.501}, "formulas'_errors_in_%_of_r²SCAN's_distance": {"ZBL": 16.4, "Kr–C": 4.4, "Molière": 7.1}, "of_the_methods_but_Hartree–Fock": {"spread_in_%_of_r²SCAN's_distance": 1.5, "against_ZBL": "all stop the atoms closer together"}}, {"energy_eV": 100, "distance_Å": {"r²SCAN": 1.168, "LDA": 1.164, "PBE0": 1.169, "ωB97M-V": 1.171, "Hartree–Fock": 1.175, "MP2": 1.165, "CCSD(T)": 1.169, "ZBL": 1.288, "Kr–C": 1.191, "Molière": 1.244}, "formulas'_errors_in_%_of_r²SCAN's_distance": {"ZBL": 10.3, "Kr–C": 2.0, "Molière": 6.5}, "of_the_methods_but_Hartree–Fock": {"spread_in_%_of_r²SCAN's_distance": 0.7, "against_ZBL": "all stop the atoms closer together"}}, {"energy_eV": 300, "distance_Å": {"r²SCAN": 0.947, "LDA": 0.945, "PBE0": 0.948, "ωB97M-V": 0.949, "Hartree–Fock": 0.95, "MP2": 0.946, "CCSD(T)": 0.947, "ZBL": 1.017, "Kr–C": 0.956, "Molière": 1.017}, "formulas'_errors_in_%_of_r²SCAN's_distance": {"ZBL": 7.3, "Kr–C": 0.9, "Molière": 7.3}, "of_the_methods_but_Hartree–Fock": {"spread_in_%_of_r²SCAN's_distance": 0.3, "against_ZBL": "all stop the atoms closer together"}}, {"energy_eV": 1000, "distance_Å": {"r²SCAN": 0.721, "LDA": 0.72, "PBE0": 0.721, "ωB97M-V": 0.721, "Hartree–Fock": 0.721, "MP2": 0.72, "CCSD(T)": 0.721, "ZBL": 0.758, "Kr–C": 0.719, "Molière": 0.779}, "formulas'_errors_in_%_of_r²SCAN's_distance": {"ZBL": 5.1, "Kr–C": -0.3, "Molière": 8.1}, "of_the_methods_but_Hartree–Fock": {"spread_in_%_of_r²SCAN's_distance": 0.2, "against_ZBL": "all stop the atoms closer together"}}, {"energy_eV": 3000, "distance_Å": {"r²SCAN": 0.531, "LDA": 0.531, "PBE0": 0.531, "ωB97M-V": 0.532, "Hartree–Fock": 0.532, "MP2": 0.531, "CCSD(T)": 0.531, "ZBL": 0.556, "Kr–C": 0.531, "Molière": 0.577}, "formulas'_errors_in_%_of_r²SCAN's_distance": {"ZBL": 4.7, "Kr–C": -0.2, "Molière": 8.6}, "of_the_methods_but_Hartree–Fock": {"spread_in_%_of_r²SCAN's_distance": 0.1, "against_ZBL": "all stop the atoms closer together"}}]}, "momentum_transfer_cross_section": {"about": "The classical scattering integral of 1 − cos θ over the impact area, at that energy in the centre-of-mass frame, by our own quadrature. A calculated curve counts only where it's positive, so the pair's attraction is left out. The nuclear stopping is the energy that the moving atom loses to one at rest, integrated over the impact area, and so is that area times half its loss in a head-on collision. It's for the elements' mean masses, and leaves out electronic stopping.", "values": [{"energy_eV": 100, "area_Å²": {"r²SCAN": 4.84, "LDA": 4.8, "PBE0": 4.85, "ωB97M-V": 4.87, "Hartree–Fock": 4.89, "MP2": 4.81, "CCSD(T)": 4.85, "ZBL": 5.99, "Kr–C": 5.04, "Molière": 5.42}, "formulas'_errors_in_%_of_r²SCAN's_area": {"ZBL": 23.7, "Kr–C": 4.0, "Molière": 12.0}, "nuclear_stopping": {"Pd on Ta": {"energy_in_the_laboratory_eV": 159, "eV_Å²": {"r²SCAN": 359.0, "ZBL": 443.0}}, "Ta on Pd": {"energy_in_the_laboratory_eV": 270, "eV_Å²": {"r²SCAN": 610.0, "ZBL": 754.0}}}}, {"energy_eV": 300, "area_Å²": {"r²SCAN": 3.26, "LDA": 3.25, "PBE0": 3.27, "ωB97M-V": 3.27, "Hartree–Fock": 3.27, "MP2": 3.25, "CCSD(T)": 3.26, "ZBL": 3.79, "Kr–C": 3.33, "Molière": 3.71}, "formulas'_errors_in_%_of_r²SCAN's_area": {"ZBL": 16.2, "Kr–C": 1.9, "Molière": 13.6}, "nuclear_stopping": {"Pd on Ta": {"energy_in_the_laboratory_eV": 476, "eV_Å²": {"r²SCAN": 725.0, "ZBL": 843.0}}, "Ta on Pd": {"energy_in_the_laboratory_eV": 810, "eV_Å²": {"r²SCAN": 1230.0, "ZBL": 1430.0}}}}, {"energy_eV": 1000, "area_Å²": {"r²SCAN": 1.95, "LDA": 1.95, "PBE0": 1.95, "ωB97M-V": 1.95, "Hartree–Fock": 1.95, "MP2": 1.95, "CCSD(T)": 1.95, "ZBL": 2.17, "Kr–C": 1.95, "Molière": 2.26}, "formulas'_errors_in_%_of_r²SCAN's_area": {"ZBL": 11.3, "Kr–C": -0.1, "Molière": 15.9}, "nuclear_stopping": {"Pd on Ta": {"energy_in_the_laboratory_eV": 1588, "eV_Å²": {"r²SCAN": 1440.0, "ZBL": 1610.0}}, "Ta on Pd": {"energy_in_the_laboratory_eV": 2700, "eV_Å²": {"r²SCAN": 2460.0, "ZBL": 2730.0}}}}, {"energy_eV": 3000, "area_Å²": {"r²SCAN": 1.11, "LDA": 1.1, "PBE0": 1.11, "ωB97M-V": 1.11, "Hartree–Fock": 1.11, "MP2": 1.11, "CCSD(T)": 1.11, "ZBL": 1.21, "Kr–C": 1.1, "Molière": 1.3}, "formulas'_errors_in_%_of_r²SCAN's_area": {"ZBL": 9.6, "Kr–C": -0.6, "Molière": 17.9}, "nuclear_stopping": {"Pd on Ta": {"energy_in_the_laboratory_eV": 4764, "eV_Å²": {"r²SCAN": 2460.0, "ZBL": 2690.0}}, "Ta on Pd": {"energy_in_the_laboratory_eV": 8101, "eV_Å²": {"r²SCAN": 4180.0, "ZBL": 4580.0}}}}]}, "electronic_states": {"about": "In r²SCAN. The screening is the energy as a share of the bare nuclei's repulsion. The spin is the excess of electrons with one spin over those with the other, or 2S. Where S² is well over S(S + 1), the determinant mixes several spin states, and its spin needn't be the true ground state's. Other methods' spins are given where their lowest configuration's differs. A dipole is positive if the second atom's end is. The next configuration's energy is over the lowest's, and is given only where one that was run lies within 1 eV. It has to differ in its numbers of σ, π, δ or φ electrons, or of doubly filled orbitals.", "values": [{"distance_Å": 0.4, "screening": 0.0626, "electrons": "42 σ, 49 π, 24 δ, 4 φ", "spin": 3, "S²": 3.76, "highest_filled_level_eV": -4.02, "dipole_D": -0.73, "next_configuration_eV": 0.39, "starts_tried": 20}, {"distance_Å": 0.45, "screening": 0.0488, "electrons": "43 σ, 50 π, 22 δ, 4 φ", "spin": 5, "S²": 8.76, "highest_filled_level_eV": -4.22, "dipole_D": 0.52, "next_configuration_eV": 0.61, "starts_tried": 20}, {"distance_Å": 0.5, "screening": 0.0381, "electrons": "43 σ, 50 π, 22 δ, 4 φ", "spin": 5, "S²": 8.75, "highest_filled_level_eV": -3.88, "dipole_D": 1.2, "next_configuration_eV": 0.99, "starts_tried": 21}, {"distance_Å": 0.6, "screening": 0.0245, "electrons": "43 σ, 50 π, 22 δ, 4 φ", "spin": 5, "S²": 8.75, "highest_filled_level_eV": -3.13, "dipole_D": 2.98, "next_configuration_eV": 0.16, "starts_tried": 25}, {"distance_Å": 0.7, "screening": 0.0162, "electrons": "44 σ, 50 π, 21 δ, 4 φ", "spin": 5, "S²": 8.75, "highest_filled_level_eV": -4.23, "dipole_D": -0.23, "next_configuration_eV": 0.54, "starts_tried": 31}, {"distance_Å": 0.8, "screening": 0.0108, "electrons": "44 σ, 50 π, 21 δ, 4 φ", "spin": 3, "S²": 3.96, "highest_filled_level_eV": -4.17, "dipole_D": 2.62, "spin_in_other_methods": {"Hartree–Fock": 5}, "next_configuration_eV": 0.3, "starts_tried": 21}, {"distance_Å": 0.9, "screening": 0.00713, "electrons": "44 σ, 50 π, 21 δ, 4 φ", "spin": 3, "S²": 3.82, "highest_filled_level_eV": -4.18, "dipole_D": 2.89, "next_configuration_eV": 0.65, "starts_tried": 26}, {"distance_Å": 1.0, "screening": 0.00475, "electrons": "44 σ, 50 π, 21 δ, 4 φ", "spin": 3, "S²": 3.81, "highest_filled_level_eV": -4.44, "dipole_D": 2.89, "next_configuration_eV": 0.48, "starts_tried": 28}, {"distance_Å": 1.1, "screening": 0.00318, "electrons": "44 σ, 50 π, 21 δ, 4 φ", "spin": 3, "S²": 3.8, "highest_filled_level_eV": -4.31, "dipole_D": 2.79, "spin_in_other_methods": {"Hartree–Fock": 5}, "next_configuration_eV": 0.17, "starts_tried": 28}, {"distance_Å": 1.2, "screening": 0.00212, "electrons": "45 σ, 49 π, 21 δ, 4 φ", "spin": 3, "S²": 3.76, "highest_filled_level_eV": -4.01, "dipole_D": 1.88, "spin_in_other_methods": {"Hartree–Fock": 1}, "next_configuration_eV": 0.03, "starts_tried": 22}, {"distance_Å": 1.3, "screening": 0.00138, "electrons": "45 σ, 48 π, 22 δ, 4 φ", "spin": 3, "S²": 3.76, "highest_filled_level_eV": -3.65, "dipole_D": 1.02, "next_configuration_eV": 0.28, "starts_tried": 25}, {"distance_Å": 1.4, "screening": 0.000873, "electrons": "45 σ, 48 π, 22 δ, 4 φ", "spin": 3, "S²": 3.76, "highest_filled_level_eV": -3.69, "dipole_D": 1.11, "next_configuration_eV": 0.55, "starts_tried": 24}, {"distance_Å": 1.5, "screening": 0.000524, "electrons": "45 σ, 48 π, 22 δ, 4 φ", "spin": 3, "S²": 3.77, "highest_filled_level_eV": -3.72, "dipole_D": 1.22, "next_configuration_eV": 0.76, "starts_tried": 17}, {"distance_Å": 1.6, "screening": 0.000287, "electrons": "45 σ, 48 π, 22 δ, 4 φ", "spin": 3, "S²": 3.78, "highest_filled_level_eV": -3.76, "dipole_D": 1.39, "next_configuration_eV": 0.87, "starts_tried": 22}, {"distance_Å": 1.8, "screening": 1.83e-05, "electrons": "45 σ, 48 π, 22 δ, 4 φ", "spin": 3, "S²": 3.79, "highest_filled_level_eV": -3.84, "dipole_D": 1.76, "spin_in_other_methods": {"Hartree–Fock": 1}, "next_configuration_eV": 0.63, "starts_tried": 17}, {"distance_Å": 2.0, "screening": -9.99e-05, "electrons": "45 σ, 48 π, 22 δ, 4 φ", "spin": 3, "S²": 3.79, "highest_filled_level_eV": -3.86, "dipole_D": 1.87, "next_configuration_eV": 0.37, "starts_tried": 24}, {"distance_Å": 2.2, "screening": -0.000147, "electrons": "45 σ, 48 π, 22 δ, 4 φ", "spin": 3, "S²": 3.78, "highest_filled_level_eV": -3.84, "dipole_D": 1.61, "next_configuration_eV": 0.23, "starts_tried": 20}]}, "convergence_with_the_basis": [{"distance_Å": 0.5, "r²SCAN_eV": {"double_zeta": 3722.7, "triple_zeta": 3689.4, "quadruple_zeta": 3680.7}, "triple_over_quadruple_in_%": 0.2}, {"distance_Å": 1.0, "r²SCAN_eV": {"double_zeta": 235.2, "triple_zeta": 229.5, "quadruple_zeta": 227.7}, "triple_over_quadruple_in_%": 0.8}, {"distance_Å": 1.4, "r²SCAN_eV": {"double_zeta": 30.92, "triple_zeta": 30.16, "quadruple_zeta": 29.83}, "triple_over_quadruple_in_%": 1.1}, {"distance_Å": 1.6, "r²SCAN_eV": {"double_zeta": 9.05, "triple_zeta": 8.67, "quadruple_zeta": 8.498}, "triple_over_quadruple_in_%": 2.0}], "against_VASP": {"about": "How close VASP's PAW files can come. These are other runs than those above: r²SCAN without spin and with Fermi smearing of 0.3 eV, for the pair and its atoms, so that both codes treat spin and occupations alike. The values are free energies. VASP had its PBE-made files, a cubic box of 11 Å and the stated cutoff. Its error is against PySCF with all electrons, and includes those of its frozen cores, its overlapping spheres, its cutoff and its box, and that of PySCF's basis. The box's reached 3.5% in tests with Cs, at 3 eV. VASP's error is given as a percentage only where the all-electron repulsion is over 3 eV. A null is a run that didn't converge or finish, as VASP's may not where its spheres overlap far.", "values": [{"distance_Å": 1.1, "all_electrons_eV": 138.9, "VASP_eV": {"Pd and Ta at 400 eV": 27.55, "Pd_pv and Ta_pv at 400 eV": 155.6, "Pd_sv_GW and Ta_sv_GW at 900 eV": 151.6}, "error_in_%": {"Pd and Ta at 400 eV": -80.2, "Pd_pv and Ta_pv at 400 eV": 12.1, "Pd_sv_GW and Ta_sv_GW at 900 eV": 9.2}}, {"distance_Å": 1.2, "all_electrons_eV": 84.37, "VASP_eV": {"Pd and Ta at 400 eV": 15.41, "Pd_pv and Ta_pv at 400 eV": 97.86, "Pd_sv_GW and Ta_sv_GW at 900 eV": 91.93}, "error_in_%": {"Pd and Ta at 400 eV": -81.7, "Pd_pv and Ta_pv at 400 eV": 16.0, "Pd_sv_GW and Ta_sv_GW at 900 eV": 9.0}}, {"distance_Å": 1.3, "all_electrons_eV": 50.66, "VASP_eV": {"Pd and Ta at 400 eV": 9.307, "Pd_pv and Ta_pv at 400 eV": 59.41, "Pd_sv_GW and Ta_sv_GW at 900 eV": 54.43}, "error_in_%": {"Pd and Ta at 400 eV": -81.6, "Pd_pv and Ta_pv at 400 eV": 17.3, "Pd_sv_GW and Ta_sv_GW at 900 eV": 7.4}}, {"distance_Å": 1.4, "all_electrons_eV": 29.61, "VASP_eV": {"Pd and Ta at 400 eV": 5.888, "Pd_pv and Ta_pv at 400 eV": 34.77, "Pd_sv_GW and Ta_sv_GW at 900 eV": 31.28}, "error_in_%": {"Pd and Ta at 400 eV": -80.1, "Pd_pv and Ta_pv at 400 eV": 17.4, "Pd_sv_GW and Ta_sv_GW at 900 eV": 5.6}}, {"distance_Å": 1.5, "all_electrons_eV": 16.45, "VASP_eV": {"Pd and Ta at 400 eV": 2.998, "Pd_pv and Ta_pv at 400 eV": 19.38, "Pd_sv_GW and Ta_sv_GW at 900 eV": 17.16}, "error_in_%": {"Pd and Ta at 400 eV": -81.8, "Pd_pv and Ta_pv at 400 eV": 17.8, "Pd_sv_GW and Ta_sv_GW at 900 eV": 4.3}}, {"distance_Å": 1.6, "all_electrons_eV": 8.284, "VASP_eV": {"Pd and Ta at 400 eV": 0.689, "Pd_pv and Ta_pv at 400 eV": 9.913, "Pd_sv_GW and Ta_sv_GW at 900 eV": 8.592}, "error_in_%": {"Pd and Ta at 400 eV": -91.7, "Pd_pv and Ta_pv at 400 eV": 19.7, "Pd_sv_GW and Ta_sv_GW at 900 eV": 3.7}}, {"distance_Å": 1.8, "all_electrons_eV": 0.173, "VASP_eV": {"Pd and Ta at 400 eV": -2.135, "Pd_pv and Ta_pv at 400 eV": 0.677, "Pd_sv_GW and Ta_sv_GW at 900 eV": 0.229}}, {"distance_Å": 2.0, "all_electrons_eV": -2.734, "VASP_eV": {"Pd and Ta at 400 eV": -3.41, "Pd_pv and Ta_pv at 400 eV": -2.588, "Pd_sv_GW and Ta_sv_GW at 900 eV": -2.737}}, {"distance_Å": 2.2, "all_electrons_eV": -3.523, "VASP_eV": {"Pd and Ta at 400 eV": -3.731, "Pd_pv and Ta_pv at 400 eV": -3.49, "Pd_sv_GW and Ta_sv_GW at 900 eV": -3.528}}, {"distance_Å": 2.4, "all_electrons_eV": -3.418, "VASP_eV": {"Pd and Ta at 400 eV": -3.495, "Pd_pv and Ta_pv at 400 eV": -3.411, "Pd_sv_GW and Ta_sv_GW at 900 eV": -3.414}}]}, "notes_on_the_results": {"doubts": ["At 2, 2.2 Å a coupled-cluster amplitude is over 0.25, so one determinant describes the pair poorly, and MP2 and CCSD(T) are less sure there."]}, "run_times": ["a free atom's levels in PySCF, in r²SCAN and then Hartree–Fock, to choose its frozen core, 2 runs (1 atoms): 4 to 37 s each on 16 vCPUs (AMD EPYC).", "all-electron runs of a free atom in PySCF: a search of its configurations in r²SCAN, and then LDA, PBE0, ωB97M-V, Hartree–Fock, MP2 and CCSD(T), 2 runs (1 atoms): 96 to 904 s each on 16 vCPUs (AMD EPYC).", "all-electron runs of the pair at each distance in PySCF: a search of its configurations in r²SCAN, and then LDA, PBE0, ωB97M-V, Hartree–Fock, MP2 and CCSD(T) (2 atoms): 21,508 s on 32 vCPUs (Intel Xeon).", "a search of the pair's configurations, in all-electron Hartree–Fock in PySCF (2 atoms): 5,951 s on 32 vCPUs (Intel Xeon).", "all-electron runs of a free atom in PySCF, from each high-spin filling of its s and d orbitals: r²SCAN, LDA, PBE0, ωB97M-V, Hartree–Fock, MP2 and CCSD(T), 2 runs (1 atoms): 70 to 294 s each on 16 vCPUs (AMD EPYC).", "all-electron r²SCAN single points without spin in PySCF, of the pair and its atoms (2 atoms): 479 s on 16 vCPUs (Intel Xeon)."]}